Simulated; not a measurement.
{"formula": "Ni9CuSb2", "space_group": "P4/mmm", "property": "magnetic ground state among collinear orders", "method": {"name": "r²SCAN", "program": "dft", "known_error": "On metals of V to Ni other than oxides and halides in our tests, it told rightly whether a magnet has a net moment or is an antiferromagnet in 82 of 96, made strong magnets' net moments 14% too large on average, and gave moments to 13 of 22 that have no magnetic order. Its competing phases and elements may have used any of our builds. Put on one zero, their energies agreed within 0.13 meV per atom in nine of ten, but about one magnetic run in fifty ended in another state."}, "notes": ["The moments are spins alone, and a site's is that within a sphere whose radius is about 0.4 of its atom's shortest bond.", "A label such as Ni1 counts that element's sites, in the structure's order.", "The values with spin–orbit coupling rest on a further run, with no atom moved and the spins started along c. All the others leave it out.", "Moments that are too large can reverse the polarisation's sign, as they do in iron.", "In our tests r²SCAN made most magnetic metals' net moments too large, a few by over half. A weak moment can be several times too large, and even a large one may not be real."], "caution": "Some of these results are doubtful; see the notes after them.", "values": {"magnetic_order": "ferromagnetic", "kind_of_order_is_decided_in_this_method": true, "net_moment_μB_per_formula_unit": 1.5, "magnetisation_T": 0.12, "site_moments_μB": {"Ni1": 0.75, "Ni2": -0.24, "Ni4": 0.37}, "spin_polarisation_at_fermi_level_percent": -50, "with_spin_orbit": {"sizes_of_spin_moments_μB": {"Ni": {"from": 0.03, "to": 0.74}}, "net_spin_moment_μB_per_formula_unit": 1.47}, "without_it_on_the_same_k_points": {"sizes_of_spin_moments_μB": {"Ni": {"from": 0.03, "to": 0.75}}, "net_spin_moment_μB_per_formula_unit": 1.48}, "list_of_orders": [{"order": "parallel spins", "energy_meV_per_magnetic_atom": 0}, {"order": "spins opposed in none of the Ni1–Ni1 pairs at 3.66 Å and all of the Ni4–Ni4 pairs at 7.43 Å", "energy_meV_per_magnetic_atom": 18.7}, {"order": "spins opposed in half of the Ni1–Ni1 pairs at 3.66 Å and none of the Ni4–Ni4 pairs at 7.43 Å (0.2 to 0.6 μB on only 3/5 of the Ni)", "energy_meV_per_magnetic_atom": 145}]}, "structure": {"cell": {"a": 3.658, "c": 10.723}, "sites": [["Ni", "1a", 0, 0, 0], ["Ni", "2e", 0, 0.5, 0.5], ["Ni", "2g", 0, 0, 0.332], ["Ni", "4i", 0, 0.5, 0.1534], ["Cu", "1c", 0.5, 0.5, 0], ["Sb", "2h", 0.5, 0.5, 0.3225]], "relaxed_in": "r²SCAN", "starting_structure": "a calculated one from the Alexandria database"}, "ground_state": {"method": "r²SCAN", "program": "dft", "energy_above_hull_meV_per_atom": 36}, "notes_on_the_results": {"notes": ["By their coarse meshes of k-points, the list's energies can be several meV off.", "The polarisation is averaged over about 0.1 eV, and is negative since it favours the minority spin.", "This is the lowest state found from 16 collinear starts. The list's distances and energies, per magnetic atom, are from rougher runs with fewer k-points, on the structure relaxed from parallel spins. With the full k-points, and relaxed only where that promised a gain, the best other state lies 22 meV per magnetic atom higher. The list leaves out further states, from +149 up. The atoms that count as magnetic here are 1/9 of the Ni."]}}